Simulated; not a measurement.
{"formula": "CdSiP2", "space_group": "I-42d", "property": "the bulk modulus, at the volume where the RPA's energy is least", "method": {"name": "the RPA on the bulk modulus, starting from the crystal as relaxed in r²SCAN", "program": "VASP 6.6.1; our DFT code", "by_quantity": ["bulk modulus: RPA"], "in_general": "Exact exchange plus correlation in the random-phase approximation (RPA), on r²SCAN's orbitals, at five volumes, without vibrations. The ground state's own method gives the curve's shape. Against measurements listed by Goldzak et al. (2022) and Levämäki et al. (2014), it missed on average by 2% for seven simple insulators, 4% for ten nonmagnetic transition metals and 7% for five soft metals. r²SCAN missed by 3, 8 and 6%. VASP gives the exchange and correlation energies, or our DFT code for a soft metal, and in a check the other repeats them. Our own scripts choose the cells, combine and extrapolate the runs, and fit the curve.", "caveats": ["The error is judged from the energies' scatter and their changes with the settings, and from the error of the volume, on which a modulus depends steeply. It leaves out the RPA's own error."]}, "notes": ["VASP calculated the energy by the RPA, with exact exchange, on r²SCAN's orbitals, at 17.39, 19.22, 21.24, 23.47 and 25.94 Å³ per atom. The cell's shape changes as it does under a slight pressure in r²SCAN. At each volume, r²SCAN relaxed the atoms.", "The error is judged from the energies' scatter and their changes with the settings, and from the error of the volume, on which a modulus depends steeply. It leaves out the RPA's own error. The calculations went as far as 27 k-points."], "values": {"bulk_modulus_by_the_RPA_in_GPa": 86}, "structure": {"cell": {"a": 5.696, "c": 10.476}, "sites": [["Cd", "4a", 0, 0, 0], ["Si", "4b", 0, 0, 0.5], ["P", "8d", 0.2963, 0.25, 0.125]], "relaxed_in": "r²SCAN", "starting_structure": "a calculated one from the Open Quantum Materials Database"}, "notes_on_the_results": {"notes": ["Bulk modulus by the RPA: 86 ± 5 GPa, at zero pressure and without vibrations. That is at 21.05 Å³ per atom, where its energy is least.", "From the same cells r²SCAN gives 83 GPa, at its own 21.24 Å³ per atom. The two methods' own moduli differ by no more than the error, so this doesn't settle which is the larger.", "At those volumes the RPA's energy lies 239, 47, 0, 61 and 207 meV per atom above the lowest of them, and r²SCAN's figures are 259, 60, 0, 51 and 187.", "r²SCAN's curve is scaled and tilted to fit the RPA's energies, which scatter about it by 1.4 meV per atom. The symmetry is kept, so nothing here tests whether the crystal is stable."], "on_the_method": {"uncertainty_of_the_calculation": {"bulk modulus": "4.5 GPa"}}}, "run_times": {"this_calculation": ["Our DFT code, r²SCAN relaxation in a fixed cell, 6 runs (8 atoms, 245 k-points): from 10 s (1 step) to 30 s (2 steps) on 4 vCPUs, summing to 1.9 min.", "Our DFT code, r²SCAN relaxation in a fixed cell (8 atoms, 245 k-points, 2 steps): 7 s on 16 vCPUs (AMD EPYC)."]}}